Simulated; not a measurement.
{"formula": "CuAuSn6", "space_group": "C2/m", "property": "orbital make-up of the electronic states", "method": {"name": "r²SCAN, with Löwdin's projections of the states", "program": "our DFT code", "known_error": "In our tests on 61 crystals, our DFT code and VASP agreed within 0.05 eV on a centre and 1 point on a share nine times in ten, but another choice of orbitals often changes a share by 10 to 60% of itself, and typically moves a centre by 0.1 eV, or by 0.3 for an early metal's d and 0.7 for a metal's p."}, "notes": ["Our DFT code projects the states on free atoms' orbitals, made orthogonal by Löwdin's method, and our own script averages over energy, so counts and shares are approximate.", "A shell's centre is the mean energy of the middle 80% of its filled states, over all its element's atoms, and its marks are the means around their 10% and 90% points. Its count includes its share of the bonds, so a formally empty shell has one too.", "Energies are from the Fermi level, and states are counted down to −12 eV, or −17 for Sn 5s and Sn 5p. A shell may have gaps between its marks, so its centre is a mean and needn't be a level. Weight in a distant band can pull a mark far out, and the centre too.", "Densities of states are of both spins, and are converged to about 5%, except beside narrow peaks and in dips. Those at the Fermi level are averaged over about 0.1 eV, so beside a steep edge they take in its tail.", "The rest of the states lies in shells that aren't named, such as most elements' outer s, or in no orbital, as between the atoms. Most metals' empty p shells aren't projected on, so their neighbours' counts and shares take in part of that weight.", "These states are calculated without spin–orbit coupling, which would split Au 5d and Sn 5p.", "The remaining notes are on the crystal's structure and ground state.", "r²SCAN puts grey tin, the reference for Sn, about 0.1 eV per atom too far below white tin, the metal (against the real difference in Mehl et al., arXiv:2010.07168). So a metal's formation energy can be about 0.1 eV too high for each Sn atom, as our fit to measured intermetallics also finds, with a wide scatter. That changes its energy above the hull only where elemental Sn is a competing phase."], "structure": {"cell": {"a": 13.503, "b": 9.465, "c": 9.475, "beta": 135.51}, "sites": [["Cu", "4e", 0.25, 0.25, 0], ["Au", "4f", 0.25, 0.25, 0.5], ["Sn", "4i", 0.151, 0, 0.5019], ["Sn", "4i", 0.1611, 0, 0.8267], ["Sn", "8j", 0.0108, 0.3422, 0.8552], ["Sn", "8j", 0.1577, 0.3437, 0.6655]], "relaxed_in": "r²SCAN", "starting_structure": "a calculated one from the Alexandria database"}, "values": {"filled_shells": {"Cu 3d": {"electrons_per_atom": 9.7, "centre_eV": -3.79, "lower_mark_eV": -4.5, "upper_mark_eV": -3.1}, "Au 5d": {"electrons_per_atom": 9.5, "centre_eV": -5.37, "lower_mark_eV": -6.8, "upper_mark_eV": -4.3}, "Sn 5s": {"electrons_per_atom": 1.6, "centre_eV": -6.95, "lower_mark_eV": -9.7, "upper_mark_eV": -2.4}, "Sn 5p": {"electrons_per_atom": 2.5, "centre_eV": -2.85, "lower_mark_eV": -7.5, "upper_mark_eV": -0.5}}, "states_at_the_fermi_level_per_eV_per_atom": 0.47, "mean_states_per_eV_per_atom_in_ranges_from_the_fermi_level": {"−1.5 to 0 eV": 0.52, "−0.3 to 0 eV": 0.48, "0 to 0.3 eV": 0.43, "0 to 1.5 eV": 0.39}, "shares_at_the_fermi_level_percent": {"Sn 5p": 82, "Sn 5s": 9, "Cu 3d": 1, "Au 5d": 1, "the rest": 6}, "states_at_the_fermi_level_per_eV_per_atom_of_its_element": {"Cu 3d": 0.051, "Au 5d": 0.045, "Sn 5s": 0.054, "Sn 5p": 0.51}}, "ground_state": {"method": "r²SCAN", "program": "our DFT code", "energy_above_hull_meV_per_atom": 104, "magnetic_order": "none"}, "notes_on_the_results": {"notes": ["Within 1.5 eV of the Fermi level the density of states, per eV and atom and averaged over about 0.1 eV, is highest (0.58) at −0.85 eV. Within 1.5 eV of the Fermi level it is lowest (0.24) at +1.00 eV."]}, "run_times": {"this_property": ["Our DFT code, r²SCAN single point with density of states (16 atoms, 6×6×6 k-mesh, 10×10×10 k-mesh for the density of states): 2.6 min on 16 vCPUs (Intel Xeon)."]}}